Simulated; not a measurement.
{"formula": "Ta2Sb2S7", "space_group": "Imm2", "property": "point defect", "of": {"defect": "F on S's site", "site": ["S", "4d", 0, 0.3072, 0.1767]}, "method": {"name": "HSE06 supercell at one k-point, with the atoms held where r²SCAN+rVV10 left them after a search in PBEsol, and corrected for its size", "program": "VASP 6.6.1, with our DFT code for the band gap and the permittivities, and pydefect 0.10.1 for the correction"}, "notes": ["Charges from +1 to −1 were calculated, in a supercell of 55 atoms whose images lie 12.2 Å apart. There, at one mean-value k-point, away from Γ, VASP relaxed 15 defect structures with PBEsol, and then, with r²SCAN+rVV10, the best at each charge that the defect held. A relaxation stops, often at its first step in the second functional, once it is predicted to gain under 4 meV more in the first or 8 meV in the second, and that gain is counted. One that runs out of steps may have up to 50 meV left. The size correction (after Kumagai and Oba) uses a static permittivity of 10 to 81 by axis. Of three sites it is on the one that is lowest at a charge of +1, by 0.28 and 0.32 eV in PBEsol. Its other charges were started only there, and on another site its levels may differ. Of the four sites that S has, only three were calculated.", "Only the nearest neighbours are listed, so longer bonds may be left out."], "caution": "Some of these results are doubtful; see the notes after them.", "structure": {"cell": {"a": 3.467, "b": 13.276, "c": 12.176}, "sites": [["Ta", "2a", 0, 0, 0], ["Ta", "2b", 0, 0.5, 0.2583], ["Sb", "4d", 0, 0.2009, 0.5314], ["S", "2a", 0, 0, 0.6011], ["S", "4d", 0, 0.1147, 0.8477], ["S", "4d", 0, 0.3072, 0.1767], ["S", "4d", 0, 0.3909, 0.5844]], "relaxed_in": "r²SCAN+rVV10", "starting_structure": "a calculated one from the Alexandria database"}, "values": {"host_band_gap_eV": 0.65, "stable_charges": null, "transition_levels": [{"charges": "0/-1", "above_valence_band_eV": null, "below_conduction_band_eV": null}]}, "ground_state": {"method": "r²SCAN+rVV10", "program": "our DFT code", "energy_above_hull_meV_per_atom": 108, "magnetic_order": "none"}, "notes_on_the_results": {"notes": ["VASP then ran HSE06 on four of the defect's structures and on the perfect cell, with the atoms held. Those are the states that were stable in r²SCAN or might become so, and the hybrid hasn't tested any other charge. The valence-band top is the perfect cell's highest level, moved by r²SCAN's step from its k-point to the true top, and the gap of 0.7 eV is HSE06's by our DFT code. These values leave out spin–orbit coupling, which narrows the ground state's gap by 0.02 eV.", "As the Fermi level rises through the gap, the defect's charge seems to go from 0 to −1. (0/−1) isn't settled, and came out shallow: no deeper state of its hole was found, and a hydrogen-like model with a calculated band mass of 1.1 free-electron masses binds it by roughly 0.025 eV. No positive state was found to be stable in the gap (though +1 misses by only 0.02 eV).", "Counting from the valence-band top, the study from r²SCAN+rVV10's energies, in the same gap, has (0/−1) shallow, about 0.025 eV from the valence-band top by a hydrogen-like model. Not all of that study's levels are settled.", "At a charge of −1, it has 1 Sb at 1.97 Å and 1 S at 2.82 Å, where S had 2 Sb at 2.48 Å, 1 Ta at 2.75 Å and 2 S at 2.90 Å (of which 1 Ta is now 3.49 Å away, 1 Sb is now 3.06 Å away and 1 S is now 3.18 Å away), and lies 0.6 Å off the site.", "These further numbers aren't settled. Another state at a charge of 0 isn't counted, since some of the charge is in a band. If it is counted, then by HSE06's own states, at +1, 0 and −1, (0/−1) lies 0.12 eV above the valence-band top. The energy of so spread a hole depends on the cell. At its one k-point, the perfect crystal's highest filled level lies 0.17 eV below the valence-band top, and the hole gains up to 0.09 eV by exchange with itself.", "The study in r²SCAN has this doubt. The charge +1 would be stable if its energy weren't taken to move with the valence-band top from r²SCAN to HSE06. In our runs HSE06 gave about two thirds of such defects a positive charge, so any level near that band may be wrong, and +1 may be stable.", "The remaining notes are on the crystal's structure and ground state.", "In r²SCAN+rVV10, a gap as narrow as this crystal's is often half the real one, or less."], "on_the_method": {"known_error": "Twenty donors' levels were 0.13 eV from measured ones on average, but the eight deeper than 0.1 eV were 0.3 off and the worst 1.2."}}, "run_times": {"this_property": ["Our DFT code, r²SCAN single point, 2 runs (11 atoms): 8 s (48 k-points) and 16 s (135 k-points) on 4 vCPUs (AMD EPYC).", "Our DFT code, r²SCAN single point with band energies (11 atoms, 81 k-points, bands at 102 k-points): 15 s on 16 vCPUs (AMD EPYC).", "Our DFT code, r²SCAN single point with band energies, 2 runs (11 atoms, 81 k-points): 17 s (bands at 4 k-points) and 24 s (bands at 41 k-points) on 4 vCPUs.", "Our DFT code, HSE06 single point with band energies (11 atoms, 81 k-points, bands at 7 k-points): 3.1 min on 16 vCPUs (Intel Xeon).", "Our DFT code, HSE06 single point (11 atoms, 81 k-points): 1.7 min on 16 vCPUs (Intel Xeon).", "Our DFT code, r²SCAN DFPT Γ-point phonons, permittivity and Born charges with their ground state (11 atoms, 135 k-points, further k-points of its own for the field's response): 3.1 min on 16 vCPUs (Intel Xeon).", "Our DFT code, r²SCAN DFPT Γ-point phonons with their ground state (11 atoms, 640 k-points): 7.6 min on 16 vCPUs (Intel Xeon).", "pydefect, finite-size charge corrections, 15 runs: 2 to 3 s each on 4 vCPUs (AMD EPYC), summing to 36 s.", "Its runs, timed or not, include those on the perfect crystal, and the semilocal search for the defect's structures."]}}